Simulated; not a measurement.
{"step": "H2O* → OH* + H*", "covered_by": "CH3*, 7 in the cell, or 6.9 a nm²", "face": "Ru(0001)", "about": "Part of a network of reactions for the thermal atomic layer deposition of Ru on itself. The slab was cut from the crystal at rev-vdW-DF2's lattice (a = 2.711, c = 4.276 Å), and is 6.4 Å thick, with its lowest 50% of atoms held. In rev-vdW-DF2's tests of this slab with Cl, CO and an adatom, a finer k-mesh than the energies' moved an energy of adsorption by up to 0.01 eV (0.5%), a wider cell (where the site was the same) by 0.01 eV (0.6%), and more held layers by 0.07 eV (3.3%), where the percentages are of those energies' mean size.", "method": "Plane-wave PAW DFT in our DFT code. rev-vdW-DF2 made the structures and vibrations, from starts that learned potentials proposed, and r²SCAN+rVV10, optB88-vdW and RPBE are single points on those structures. optB88-vdW is close kin to rev-vdW-DF2, so their agreement shows little. RPBE has no dispersion, so it binds large fragments too weakly, to the slab and to each other. A star marks what is adsorbed. Energies are electronic, with no zero-point energy unless they say so. PET-MAD ran with D3 dispersion. The slab is Ru64, with its lowest 32 atoms held, in a cell of 1.02 nm² by 22.5 Å, with a dipole correction. Its k-mesh is 2×2 shifted for structures and 3×3 shifted for energies, which are extrapolated from a Gaussian smearing of 0.2 eV. Each energy had a search for lower electronic states. rev-vdW-DF2's also tested for a magnet, and the other methods have spin only where it found one. In a bond or a structure the slab's atoms are marked (s) and the layer's (l), and z is from the slab's highest atom under the layer alone. Atoms count as bonded within 1.22 times the sum of their covalent radii plus 0.1 Å, and hollows of different stacking aren't told apart. Wavenumbers are with the slab held still, so by the reduced mass the stretch of a bond to one of its atoms is too low, by up to about half where that atom is much the lighter. The layer is held still too, so the stretch of a heavy atom's bond to one of its light atoms can be several times too low. The layer's copies are spectators, and whatever the equation names is added to them. Every structure has that same count, which stay whole on the slab but are arranged anew, and its energy is taken against the layer alone, as its own search arranged it, which needn't be the lowest way. What is added can squeeze the spectators into the rest of a small cell, which can cost more than on a wide face at this coverage. Only a metal atom that is added, bare or in a complex, may bond to spectators, and not if one of its ligands is their like. Any other bond to one counts as another species, and so as another step. Whether such a layer would form, or last at a process's temperature, isn't tested here. Each reactant and product is at its lowest found, in a cell of its own with the whole layer.", "the_layer_alone_in_rev-vdW-DF2": {"copies_by_their_bonds": {"C to 3 Ru": 4, "C to 1 Ru": 2, "C to 2 Ru": 1}}, "search": "The learned potential PET-MAD began 18 scans and 40 guesses with the bonds half made, tried tops in 64 further arrangements of the spectators, and refined the lowest. DFT tried 2 of its lowest paths, and a lower one may exist. Moves between sites, of the spectators too, are taken to be faster than the step.", "known_errors": ["Against 15 barriers of small molecules on Ru, Rh, Ir and NiAl, derived from measurements (three are those of functionals that match molecular beams, one of them RPBE), the mean absolute error was 0.41 eV (46% of the mean size) in rev-vdW-DF2, 0.50 (55%) in r²SCAN+rVV10, 0.35 (39%) in optB88-vdW and 0.16 (18%) in RPBE. On average rev-vdW-DF2 put the 7 from the gas 0.56 eV (77%) too low, the 5 splittings on the surface 0.29 eV (31%) too low and the 3 recombinations 0.28 eV (22%) too high. In rev-vdW-DF2, 29 differences between them of over 0.2 eV (0.87 on average) were 58% off, and 86% had the right sign. So rev-vdW-DF2 missed our pass mark (0.2 eV and 25%, with differences under 50% off and 85% right in sign). RPBE met it. Trends between faces are barely tested. No measured case had a halogen, a precursor or a large ligand, or was on Mo or a silicide.", "That check is of clean faces. Among spectators only two values were checked, water's binding among O on Ru and CO's barrier to burning among O on Rh (with 0.44 of a layer, against the measured 0.5), and the mean absolute error was 0.18 eV (20% of the mean size) in rev-vdW-DF2, 0.33 (37%) in r²SCAN+rVV10, 0.18 (21%) in optB88-vdW and 0.27 (30%) in RPBE. These are too few for a pass.", "A lower arrangement may exist. A fragment that is no step's reactant has seldom had such a start.", "Of 161 random states and tops on covered faces, a search twice as long from another seed found one lower by over 0.1 eV for 29 (18%), by 1.12 eV at most, and only a higher one for 25. It found one for 1 of the 2 that had none.", "In 14 random cases with no spin in the narrower cells, VASP's r²SCAN+rVV10 gave the saddles' heights over their two ends within 0.008 eV of this program's on average (1.0% of their mean size), and 0.04 eV at worst."], "outcome": "The top is a saddle that was converged on DFT's forces, with a negative curvature along its mode. DFT relaxations from its two sides gave the structures before and after it. Those could stop at 0.05 eV/Å, so either may be a shelf and no true minimum.", "top_above_the_reactants_eV": {"covered": {"rev-vdW-DF2": 0.56, "r²SCAN+rVV10": 0.62, "optB88-vdW": 0.59, "RPBE": 0.64, "range": "0.08 eV, 13% of their mean size (0.06 eV without RPBE)"}, "clean": {"rev-vdW-DF2": 0.81, "r²SCAN+rVV10": 0.87, "optB88-vdW": 0.84, "RPBE": 0.89}}, "top_above_the_free_molecule_eV": {"covered": {"rev-vdW-DF2": 0.19, "r²SCAN+rVV10": 0.13, "optB88-vdW": 0.17, "RPBE": 0.8, "range": "0.67 eV, 208% of their mean size (0.06 eV without RPBE)", "signs": "agree"}, "clean": {"rev-vdW-DF2": 0.2, "r²SCAN+rVV10": 0.12, "optB88-vdW": 0.23, "RPBE": 0.72}}, "top_above_the_products_eV": {"covered": {"rev-vdW-DF2": 0.76, "r²SCAN+rVV10": 0.85, "optB88-vdW": 0.87, "RPBE": 0.78, "range": "0.11 eV, 13% of their mean size (0.11 eV without RPBE)"}, "clean": {"rev-vdW-DF2": 1.34, "r²SCAN+rVV10": 1.49, "optB88-vdW": 1.33, "RPBE": 1.17}}, "reaction_energy_eV": {"covered": {"rev-vdW-DF2": -0.21, "r²SCAN+rVV10": -0.23, "optB88-vdW": -0.27, "RPBE": -0.14, "range": "0.13 eV, 61% of their mean size (0.06 eV without RPBE)", "signs": "agree"}, "clean": {"rev-vdW-DF2": -0.53, "r²SCAN+rVV10": -0.62, "optB88-vdW": -0.49, "RPBE": -0.28}}, "rise_of_the_top_from_the_clean_face_eV": {"rev-vdW-DF2": 0.0, "r²SCAN+rVV10": 0.01, "optB88-vdW": -0.06, "RPBE": 0.08, "range": "0.14 eV, of values near zero (0.07 eV without RPBE)", "signs": "differ, but only by RPBE's"}, "rates": {"about": "By transition-state theory, at kT/h over the highest in free energy of the top and the two sides, with no tunnelling, diffusion or count of equivalent paths. Where two fragments meet, a constant is per site, and is to be multiplied by both coverages. The adsorbate's atoms vibrate harmonically on a rigid slab, with imaginary modes and those under 50 cm⁻¹ raised to that, which understates the entropy of what is loosely bound. They leave out the layer's own vibrations and the entropy of its arrangements.", "°C": [200, 300, 400], "forward": {"rev-vdW-DF2_zero_point_change_to_the_top_eV": -0.2, "rev-vdW-DF2_prefactor_over_the_top_at_300_°C_per_s": "2.6e+12", "log10_rate_constant_per_s": {"rev-vdW-DF2": [8.6, 9.3, 9.8], "r²SCAN+rVV10": [7.9, 8.7, 9.3], "optB88-vdW": [8.2, 8.9, 9.5], "RPBE": [7.7, 8.5, 9.1], "range": [0.9, 0.8, 0.7], "range_without_RPBE": [0.7, 0.6, 0.5]}}, "backward": {"rev-vdW-DF2_zero_point_change_to_the_top_eV": -0.09, "rev-vdW-DF2_prefactor_over_the_top_at_300_°C_per_s": "2.2e+13", "log10_rate_constant_per_s": {"rev-vdW-DF2": [6.1, 7.4, 8.4], "r²SCAN+rVV10": [5.1, 6.6, 7.7], "optB88-vdW": [4.9, 6.5, 7.6], "RPBE": [5.9, 7.3, 8.2], "range": [1.2, 0.9, 0.8], "range_without_RPBE": [1.2, 0.9, 0.8]}}, "from_the_gas": {"about": "Of an ideal gas that is trapped at every collision, and then either leaves or takes this step, on 15 sites a nm². It assumes a free way to where the path begins, which may be a ready hole in the layer, so the real chance may be orders of magnitude lower.", "collisions_per_site_and_s_at_10_Pa": [19000.0, 17000.0, 16000.0], "log10_chance_per_collision_if_the_way_in_is_free": {"rev-vdW-DF2": [-3.6, -3.4, -3.2], "r²SCAN+rVV10": [-2.9, -2.8, -2.7], "optB88-vdW": [-3.3, -3.1, -3.0], "RPBE": [-10.0, -8.7, -7.7], "range": [7.1, 5.9, 5.0], "range_without_RPBE": [0.7, 0.6, 0.5]}}}, "in_rev-vdW-DF2": {"apart": {"H2O*": "O to 1 Ru", "H*": "H to 3 Ru", "OH*": "O to 2 Ru"}, "along_the_path": {"before": {"eV_against_the_top_on_the_structures_mesh": -0.55, "parting_O1–H2_Å": 0.98, "bonded": "O to 1 Ru"}, "top": {"eV_against_the_top_on_the_structures_mesh": 0.0, "parting_O1–H2_Å": 1.42, "bonded": "O to 1 Ru; H to 1 Ru"}, "after": {"eV_against_the_top_on_the_structures_mesh": -0.55, "parting_O1–H2_Å": 2.37, "bonded": "O to 1 Ru; H to 3 Ru"}}, "at_the_top": {"bonds_to_the_slab_Å": {"O1–Ru(s)": [2.17], "H2–Ru(s)": [1.96]}, "own_bonds_Å": {"O1–H3": 0.98}, "bader_charge_e": -0.39, "bader_charges_e": {"O1": -1.02, "H2": 0.11, "H3": 0.52}, "work_function_eV": {"the_layer_alone": 4.08, "with_it": 4.32}, "wavenumbers_cm-1": "1141i 161 172 287 355 625 785 987 3617", "to_the_nearest_spectators_Å": ["H3–H(l) 2.16", "H2–H(l) 2.36", "H2–H(l) 2.37"], "structure_Å": "O1 0.00 0.00 2.08; H2 -0.87 0.69 1.20; H3 0.55 0.70 2.47; Ru(s) 0.42 -0.09 -0.05; H(l) 2.23 2.00 2.06; H(l) -0.94 2.84 2.16; H(l) -2.74 -0.42 2.16"}}, "notes": ["In RPBE the reactant lies above the free molecule at this structure, so barriers and rates from that state mean little there."], "doubts": ["The barrier to getting through the layer from the gas has no estimate here, and may be what limits this step."], "run_times": ["a search for a fragment's layers with the learned potential PET-MAD (120 atoms): 2,572 s on 16 vCPUs (AMD EPYC).", "anneals by molecular dynamics, and relaxations with a learned potential, and not DFT (92 atoms): 92 s on one shared H100.", "relaxations with a learned potential, and not DFT (92 atoms): 1 s on one shared H100.", "rev-vdW-DF2 relaxation of a slab in our DFT code, 4 runs (92 atoms): 46 to 108 s each on 16 vCPUs (AMD EPYC).", "rev-vdW-DF2 single point on a slab in our DFT code, with a search for lower electronic states, 3 runs (92 to 95 atoms): 49 to 316 s each on 16 vCPUs (AMD EPYC, Intel Xeon).", "a search for a fragment's poses with the learned potential PET-MAD (67 atoms): 61 s on 16 vCPUs (AMD EPYC).", "a search for a step's saddles with the learned potential PET-MAD, 2 runs (67 to 95 atoms): 296 to 1,197 s each on 16 vCPUs (AMD EPYC, Intel Xeon).", "a search for a fragment's poses among spectators with the learned potential PET-MAD (95 atoms): 365 s on 16 vCPUs (AMD EPYC).", "rev-vdW-DF2 search for a saddle and its ends in our DFT code, with the learned potential PET-MAD choosing the steps (95 atoms): 1,242 s on 16 vCPUs (Intel Xeon).", "r²SCAN+rVV10 single point on a slab in our DFT code, with a search for lower electronic states, 2 runs (92 to 95 atoms): 120 to 219 s each on 16 vCPUs (AMD EPYC, Intel Xeon).", "optB88-vdW single point on a slab in our DFT code, with a search for lower electronic states, 2 runs (92 to 95 atoms): 42 to 46 s each on 16 vCPUs (AMD EPYC).", "RPBE single point on a slab in our DFT code, with a search for lower electronic states, 2 runs (92 to 95 atoms): 34 to 43 s each on 16 vCPUs (AMD EPYC).", "rev-vdW-DF2 force constants of an adsorbate by finite differences in our DFT code (95 atoms): 691 s on 16 vCPUs (Intel Xeon)."]}